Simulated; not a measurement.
{"formula": "KSn2Br5", "space_group": "I4/mcm", "property": "Mössbauer parameters", "of": {"nucleus": "119Sn"}, "method": {"name": "r²SCAN+rVV10", "program": "dft", "known_error": "In our tests its isomer shifts missed 27 measured ones by 0.12 mm/s on average, and its splittings were typically a quarter off, and too large for tin(II)."}, "notes": ["The parameters are for atoms at rest. Velocities are for the γ ray of 23.87 keV. The splitting has the sign of eQVzz, for the excited level's tabulated quadrupole moment Q of −132 mb (Stone, IAEA, INDC(NDS)-0833, 2021).", "The isomer shift is against CaSnO₃ or SnO₂, from the density at the nucleus by a straight line that is fitted to the measured shifts of 27 sites. How well it ranks similar crystals hasn't been tested.", "Spin–orbit coupling is left out, which can move the gradients at and beside Sn. In our tests it moved some heavy elements' by next to nothing, and Bi's in Bi₂Se₃ by over half.", "The remaining notes are on the crystal's structure and ground state.", "The gap of a halide in r²SCAN+rVV10 is typically 25 to 35% too narrow, by our tests."], "values": {"sites": {"Sn": {"isomer_shift_mm_per_s": 3.96, "quadrupole_splitting_mm_per_s": -1.07, "Vzz_1e21_V_per_m2": 12.1, "asymmetry": 0.67, "Vzz_axis": "at right angles to c"}}}, "structure": {"cell": {"a": 8.284, "c": 14.345}, "sites": [["K", "4a", 0, 0, 0.25], ["Sn", "8h", 0.1746, 0.6746, 0], ["Br", "4c", 0, 0, 0], ["Br", "16l", 0.162, 0.662, 0.3609]], "relaxed_in": "r²SCAN+rVV10", "starting_structure": "a calculated one from the Materials Project"}, "ground_state": {"method": "r²SCAN+rVV10", "program": "dft", "energy_above_hull_meV_per_atom": 0, "magnetic_order": "none"}, "notes_on_the_results": {"notes": ["By Löwdin's projections, Sn's valence shell holds 1.93 s and 1.49 p electrons, of which the p orbital along the axis of Vzz holds 0.44 electrons, and the two across it 0.53 each on average. These counts move charge from anions to cations, so they compare only between sites with like neighbours, and to about 0.03 electron. In our tests an imbalance of under 0.2 electron followed the gradient poorly. In a few test crystals an s electron was worth about +3.6 mm/s of shift, and a p electron −0.4."]}, "run_times": {"this_property": ["r²SCAN+rVV10 single point with electric field gradients (16 atoms, 75 k-points): 25 s on 4 vCPUs (AMD EPYC).", "r²SCAN+rVV10 single point (16 atoms, 75 k-points): 20 s on 4 vCPUs (AMD EPYC).", "Together these used 3.0 vCPU-minutes."]}}